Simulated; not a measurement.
{"fragment": "MoNCl2", "formula": "MoNCl2", "face": "β-Mo₂N(001)", "about": "Part of a network of reactions for the thermal atomic layer deposition of Mo2N on itself. The slab was cut from the crystal at rev-vdW-DF2's lattice (a = 4.244, c = 7.987 Å), and is 10.3 Å thick, with its lowest 67% of atoms held and Mo and N outermost. In rev-vdW-DF2 it had the lowest surface energy of 12 endings with the film's own formula, of 8 low-index faces that aren't polar, each in its smallest cell. In rev-vdW-DF2's tests of this slab with Cl, CO and an adatom, a finer k-mesh than the energies' moved an energy of adsorption by up to 0.03 eV (1.3%), a wider cell (where the site was the same) by 0.01 eV (0.4%), and more held layers by 0.01 eV (0.6%), where the percentages are of those energies' mean size. In rev-vdW-DF2 3.5% of the bulk crystal's phonon modes are imaginary, down to 125i cm⁻¹, so it may distort, though this slab didn't. By that functional's static energies this ending would take up more N wherever the film is stable, so a lone fragment here binds to a face that would probably be partly covered. Vibrations are taken on a rigid slab, so by the reduced mass the stretch of a bond to one of its N, other than H's, can be a quarter or more too low. The film is taken to be this form of the crystal, though it may grow in another, or be amorphous.", "method": "Plane-wave PAW DFT. rev-vdW-DF2 made the structures and vibrations, from starts that learned potentials proposed, and r²SCAN+rVV10, optB88-vdW and RPBE are single points on those structures. optB88-vdW is close kin to rev-vdW-DF2, so their agreement shows little, and RPBE has no dispersion, so it binds large fragments too weakly. A star marks what is adsorbed. Each fragment is alone in its cell on a clean face, where a film that grows is crowded and rough. Energies are electronic, with no zero-point energy unless they say so. The slab is Mo72N36, with its lowest 72 atoms held, in a cell of 1.08 nm² by 27.5 Å, with a dipole correction. Its k-mesh is 2×2 shifted for structures and 3×3 shifted for energies, which are extrapolated from a Gaussian smearing of 0.2 eV. Each energy had a search for lower electronic states. rev-vdW-DF2's also tested for a magnet, and the other methods have spin only where it found one. Free molecules and solids were relaxed in rev-vdW-DF2 too, in cells and meshes of their own, and each method has one cutoff for them and the slab. Atoms count as bonded within 1.22 times the sum of their covalent radii plus 0.1 Å, and hollows of different stacking aren't told apart. Wavenumbers are with the slab held still, so by the reduced mass the stretch of a bond to one of its atoms is too low, by up to about half where that atom is much the lighter.", "search": "The learned potential PET-MAD relaxed 112 starts, which were made by docking it at random sites. It then tried 64 changes to the lowest. Another learned potential relaxed 144 more starts. DFT relaxed 5 of the proposed structures.", "known_errors": ["Against 9 binding energies of H, O and small molecules on Ru, Rh and Ir, derived from measurements, the mean absolute error was 0.33 eV (29% of the mean size) in rev-vdW-DF2, 0.49 (43%) in r²SCAN+rVV10, 0.33 (29%) in optB88-vdW and 0.29 (25%) in RPBE. In rev-vdW-DF2, all of them were too strong. RPBE's error is mostly that of NH₃ and two alkanes, which it binds too weakly or not at all. In rev-vdW-DF2, 7 differences between them of over 0.2 eV (0.61 on average) were 25% off, and 100% had the right sign. So rev-vdW-DF2 missed our pass mark (0.2 eV and 25%, with differences under 50% off and 85% right in sign). Trends between faces are barely tested. No measured case had a halogen, a precursor or a large ligand, or was on Mo or a compound.", "In all 26 whole reactions that were checked against tabulated enthalpies (of metal halides, carbonyls and RuO₄), all four methods put the way from the gaseous precursor to the film too far uphill, by a mean 1.6 to 1.9 eV a molecule (47% to 57% of the mean size). Their spread doesn't show this error, and how it's shared among the steps is unknown.", "A random 75 early fragments were searched again, about three times as hard and from another seed. In rev-vdW-DF2 that found a state over 0.1 eV lower (3% of a mean formation energy) in 6 of them, by at most 0.8 eV. The larger ones among them had had about 50 to 65 starts on PET-MAD, where later ones have 112."], "first_starts_that_became_something_else_on_PET-MAD": {"MoNCl* + Cl*": 8}, "formation_energy_eV": {"reaction": "Mo(solid) + 2 HCl(g) + NH3(g) → MoNCl2* + 2.5 H2(g)", "rev-vdW-DF2": -2.98, "r²SCAN+rVV10": -3.18, "optB88-vdW": -3.24, "RPBE": -1.83, "range": "1.41 eV, 50% of their mean size (0.26 eV without RPBE)", "signs": "agree"}, "in_rev-vdW-DF2": {"bonded": "Mo to 4 Mo; Cl to 1 Mo (×2); N to 1 Mo", "bonds_to_the_slab_Å": {"Mo1–Mo(s)": [2.73, 2.89, 2.9, 3.2], "Cl2–Mo(s)": [2.51], "Cl3–Mo(s)": [2.51], "N4–Mo(s)": [2.05]}, "own_bonds_Å": {"Mo1–Cl2": 2.4, "Mo1–Cl3": 2.4, "Mo1–N4": 1.72}, "bader_charge_e": -0.96, "bader_charges_e": {"Mo1": 1.12, "Cl2": -0.58, "Cl3": -0.58, "N4": -0.92}, "work_function_eV": {"clean": 4.15, "with_it": 4.4}, "d_band_centre_of_the_bonded_atoms_when_clean_eV": -0.3, "largest_move_of_a_slab_atom_Å": 0.14, "wavenumbers_cm-1": "79 86 103 119 166 195 196 288 299 337 444 871", "poses_and_their_eV_above_it_on_the_structures_mesh": [["Mo to 4 Mo; Cl to 1 Mo (×2); N to 1 Mo", 0.0], ["Mo to 4 Mo; Cl to 1 Mo; N to 2 Mo", 0.2], ["Mo to 4 Mo and 1 N; Cl to 1 Mo (×2); N to 2 Mo", 0.22], ["Mo to 4 Mo; Cl to 1 Mo (×2); N to 1 Mo", 0.26], ["Mo to 4 Mo; Cl to 1 Mo (×2); N to 2 Mo", 0.27]], "structure_Å": "Mo1 0.00 0.00 1.82; Cl2 1.95 -1.31 2.30; Cl3 -1.30 1.95 2.30; N4 -1.22 -1.21 1.78; Mo(s) -1.26 -1.25 -0.27; Mo(s) 1.70 1.68 -0.30; Mo(s) -1.19 1.71 -0.20; Mo(s) 1.70 -1.20 -0.20"}, "run_times": ["a search for a fragment's poses with the learned potential PET-MAD (112 atoms): 990 s on 16 vCPUs (Intel Xeon).", "relaxations with a learned potential, and not DFT (112 atoms): 26 s on one shared H100.", "rev-vdW-DF2 relaxation of a slab, 6 runs (108 to 112 atoms): 56 to 620 s each on 16 vCPUs (AMD EPYC, Intel Xeon).", "rev-vdW-DF2 single point on a slab, with a search for lower electronic states, 3 runs (108 to 112 atoms): 31 to 1,487 s each on 16 vCPUs (AMD EPYC, Intel Xeon).", "r²SCAN+rVV10 single point on a slab, with a search for lower electronic states, 2 runs (108 to 112 atoms): 224 to 227 s each on 16 vCPUs (AMD EPYC).", "optB88-vdW single point on a slab, with a search for lower electronic states, 2 runs (108 to 112 atoms): 81 to 95 s each on 16 vCPUs (AMD EPYC, Intel Xeon).", "RPBE single point on a slab, with a search for lower electronic states, 2 runs (108 to 112 atoms): 122 to 259 s each on 16 vCPUs (Intel Xeon).", "rev-vdW-DF2 force constants of an adsorbate by finite differences in the DFT code (112 atoms): 477 s on 16 vCPUs (AMD EPYC)."]}